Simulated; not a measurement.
{"material": "amorphous Mg₂Y₂O₅ on 4H-SiC", "family": "amorphous insulators on GaN and silicon carbide", "design": {"channel": "4H-SiC", "host": "Y", "guest": "Mg", "share": 0.5, "nitrogen": 0}, "what": "band alignment of amorphous Mg₂Y₂O₅ on 4H-SiC(0001)", "method": "The line-up is the mean of 10 stacks in r²SCAN, and the insulator's edges are the median of 6 vibrating cells in dielectric-dependent PBE0. All were quenched with the learned potential PET-MAD. The channel's edges are HSE06's, with spin–orbit coupling. The code is our DFT code, but for the channel's lattice and spin–orbit shift and the permittivity, which are VASP's. The interfaces are abrupt, with no interlayer. A stack has a gap if r²SCAN gives it over 0.3 eV at its one k-point. The others are averaged in, and the barriers are unsound if they are the majority. The optical permittivity is from r²SCAN in VASP.", "check_against_measurements": {"summary": "Barriers for holes were compared with 18 photoemission values from three groups, mostly of simple oxides on GaN. A change of insulator within one group's values was 0.63 eV off, against 1.03 eV for predicting no change, but among the metal oxides alone it was hardly better than predicting no change. Barriers for electrons failed the same check (1.6 eV off, no better than no change), and oxynitrides, the interface's own dipole and the other properties are unchecked.", "properties": {"barrier for holes": {"bar": "missed, with an error in a change of 0.63 eV, where 0.5 was allowed and predicting no change gives 1.03", "least_change_taken_as_resolved": "0.65 eV"}}, "failed": {"barrier for electrons": "an error in a change of 1.63 eV, against a bar of 0.50 and 1.60 for predicting no change"}}, "known_limit": "Against 12 measured cases on GaN and SiC, ten of this method's conduction edges were within about 0.8 eV, as often high as low. MgO's was about 3 eV too low, and that of an oxide of Al and Ti 1.5 eV too high. So a change in the barrier for electrons between insulators was no better than predicting none.", "caveats": ["By our own rule, a cell is partly crystallised if its cations' strongest Bragg peak is over half a perfect crystal's. Glassy ones have 0.15 to 0.4 of it, and some lie between.", "The hybrid's gaps of these glasses can miss those of real films by about 2 eV either way. Silica's is 9.9 eV against a measured 8.9 (Afanas'ev and Stesmans, 2000), and MgO's barriers on GaN are 2.3 eV for holes and 0.1 for electrons, against a measured 1.2 and 2.8 (Supardan and colleagues, 2019)."], "percent_of_stacks_with_a_gap": 100.0, "channel_gap_ev": 3.137, "values": {"electron_barrier_ev": 0.006, "hole_barrier_ev": 2.528, "insulator_gap_ev": 5.671, "density_g_cm3": 4.183, "optical_permittivity": 3.437}, "standard_errors_of_sampling": {"electron_barrier_ev": 0.16, "hole_barrier_ev": 0.146, "insulator_gap_ev": 0.101, "density_g_cm3": 0.026, "optical_permittivity": 0.015}, "partly_crystallised_but_counted_with_the_rest": {"stacks": "0 of 10", "cells_of_the_glass": "0 of 6"}, "definitions": "The barrier for holes is the channel's valence edge less the insulator's, and that for electrons is the insulator's conduction edge less the channel's. By our own rule, the glass's valence edge passes over one filled level for every 20 anions, which in oxides usually puts it 0.2 to 0.7 eV under the highest, and with nitrogen can put it further. Its conduction edge passes over up to as many empty levels that are spread over fewer than ten atoms.", "run_times": ["r²SCAN and HSE06 on the channel's crystal in our DFT code (8 atoms): 8 s on 16 vCPUs (Intel Xeon).", "melt, quench and vibrations of the glass with PET-MAD, 6 runs (108 atoms): 1,428 to 1,977 s each on 4 vCPUs (AMD EPYC).", "r²SCAN relaxation of the glass in our DFT code, 6 runs (108 atoms): 84 to 479 s each on 16 vCPUs (AMD EPYC, Intel Xeon).", "levels of the glass in our DFT code, once with HSE06 and twice with dielectric-dependent PBE0, 6 runs (108 atoms): 195 to 563 s each on 16 vCPUs (AMD EPYC, Intel Xeon).", "melt and quench of the insulator on the channel with PET-MAD, 10 runs (279 atoms): 1,160 to 1,906 s each on 16 vCPUs (AMD EPYC).", "r²SCAN relaxation of the stack in our DFT code, 10 runs (375 atoms): 198 to 315 s each on 16 vCPUs (AMD EPYC, Intel Xeon)."]}